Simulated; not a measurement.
{"formula": "RhPd5", "space_group": "P4/mmm", "property": "orbital make-up of the electronic states", "method": {"name": "r²SCAN, with Löwdin's projections of the states", "program": "our DFT code", "known_error": "In our tests on 61 crystals, our DFT code and VASP agreed within 0.05 eV on a centre and 1 point on a share nine times in ten, but another choice of orbitals often changes a share by 10 to 60% of itself, and typically moves a centre by 0.1 eV, or by 0.3 for an early metal's d and 0.7 for a metal's p."}, "notes": ["Our DFT code projects the states on free atoms' orbitals, made orthogonal by Löwdin's method, and our own script averages over energy, so counts and shares are approximate.", "A shell's centre is the mean energy of the middle 80% of its filled states, over all its element's atoms, and its marks are the means around their 10% and 90% points. Its count includes its share of the bonds, so a formally empty shell has one too.", "Energies are from the Fermi level, and states are counted down to −12 eV. A shell may have gaps between its marks, so its centre is a mean and needn't be a level. Weight in a distant band can pull a mark far out, and the centre too.", "Densities of states are of both spins, and are converged to about 5%, except beside narrow peaks and in dips. Those at the Fermi level are averaged over about 0.1 eV, so beside a steep edge they take in its tail.", "The rest of the states lies in shells that aren't named, such as most elements' outer s, or in no orbital, as between the atoms. Most metals' empty p shells aren't projected on, so their neighbours' counts and shares take in part of that weight.", "The remaining notes are on the crystal's structure and ground state.", "r²SCAN can give a metal moments that are too large, or that the real one lacks, and can choose the wrong order."], "caution": "The crystal's structure or ground state is in some doubt; see the notes after the results.", "structure": {"cell": {"a": 2.745, "c": 11.82}, "sites": [["Rh", "1a", 0, 0, 0], ["Pd", "1d", 0.5, 0.5, 0.5], ["Pd", "2g", 0, 0, 0.3323], ["Pd", "2h", 0.5, 0.5, 0.1628]], "relaxed_in": "r²SCAN", "starting_structure": "a calculated one from the Alexandria database"}, "values": {"filled_shells": {"Rh 4d": {"electrons_per_atom": 8.1, "centre_eV": -2.68, "lower_mark_eV": -5.1, "upper_mark_eV": -0.5}, "Pd 4d": {"electrons_per_atom": 9.2, "centre_eV": -2.69, "lower_mark_eV": -4.8, "upper_mark_eV": -0.6}}, "states_at_the_fermi_level_per_eV_per_atom": 1.13, "mean_states_per_eV_per_atom_in_ranges_from_the_fermi_level": {"−1.5 to 0 eV": 1.67, "−0.3 to 0 eV": 1.37, "0 to 0.3 eV": 0.97, "0 to 1.5 eV": 0.57}, "shares_at_the_fermi_level_percent": {"Pd 4d": 77, "Rh 4d": 16, "the rest": 7}, "states_at_the_fermi_level_per_eV_per_atom_of_its_element": {"Rh 4d": 1.08, "Pd 4d": 1.05}}, "ground_state": {"method": "r²SCAN", "program": "our DFT code", "energy_above_hull_meV_per_atom": 23, "magnetic_order": "ferromagnetic"}, "notes_on_the_results": {"notes": ["Within 1.5 eV of the Fermi level the density of states, per eV and atom and averaged over about 0.1 eV, is highest (2.01) at −0.45 eV. Within 1.5 eV of the Fermi level it is lowest (0.25) at the upper end of that range.", "The remaining notes are on the crystal's structure and ground state.", "The ground state leaves out spin–orbit coupling, which is strong on Rh, and can change or remove the moments, and with them the order and any gap."]}, "run_times": {"this_property": ["Our DFT code, r²SCAN single point with density of states, 2 runs (6 atoms, 3,456-point k-mesh for the density of states, spin-polarised): 23 s (507 k-points) and 39 s (1,805 k-points) on 16 vCPUs (AMD EPYC)."]}}